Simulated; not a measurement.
{"formula": "Pd4Pt", "space_group": "R-3m", "property": "magnetic moments under pressure", "method": {"name": "r²SCAN, from cells of slightly less and more volume with the shape and atoms relaxed, at 0 K", "program": "dft", "known_error": "In our tests of r²SCAN on three strongly magnetic metals, the net moment's fall with pressure was within 12% of the measured one in two of them, but three times too small in YFe₂, and in 29 crystals whose d ln m/d ln V was 1 or more, another meta-GGA found no magnetic order in half, and typically differed by a factor of two in the rest."}, "notes": ["The values leave out spin–orbit coupling."], "caution": "The crystal's structure or ground state is in some doubt; see the notes after the results.", "structure": {"cell": {"a": 2.764, "c": 34.023}, "sites": [["Pd", "6c", 0, 0, 0.1999], ["Pd", "6c", 0, 0, 0.4005], ["Pt", "3a", 0, 0, 0]], "relaxed_in": "r²SCAN", "starting_structure": "a calculated one from the Alexandria database"}, "values": {"log_moment_slope_with_log_volume": 1.51, "hydrostatic_bulk_modulus_GPa": 199}, "ground_state": {"method": "r²SCAN", "program": "dft", "energy_above_hull_meV_per_atom": 7, "magnetic_order": "ferromagnetic"}, "notes_on_the_results": {"notes": ["With 2% less and more volume (steps of 0.02 in ln V), and the shape and atoms relaxed, in the same magnetic order, the pressure changes by +4.20 and −3.77 GPa, which is a bulk modulus of 199 GPa. Each 1% of volume changes a by 0.33% and c by 0.34%.", "The integral of the spin density's size, which is 0.45 μB per atom, changes by −3.47% when squeezed and by +2.57% when stretched, so d ln m/d ln V is 1.51. The net moment changes by −0.066 and +0.047 μB per formula unit.", "The remaining notes are on the crystal's structure and ground state.", "DFT often gives a metal weak moments that the real one lacks, so this one's may not be real."]}, "run_times": {"this_property": ["r²SCAN relaxation in a fixed cell, 5 runs (5 atoms, 1,568 k-points, spin-polarised): from 10 s (1 step) to 24 s (3 steps) on 16 vCPUs, summing to 80 s."]}}